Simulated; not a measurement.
{"formula": "EuMnOsP2", "space_group": "I-4m2", "property": "relaxed structure and formation energy", "method": {"name": "r²SCAN", "program": "dft", "known_error": "On magnetic metals in our tests, it missed measured formation enthalpies by 0.08 eV per atom and volumes by 2% on average. Its competing phases and elements may have used any of our builds. Put on one zero, their energies agreed within 0.13 meV per atom in nine of ten, but about one magnetic run in fifty ended in another state."}, "notes": ["A learned potential took the relaxation's first steps, and DFT finished it. No distortion of lower symmetry was looked for, except any that an order of spins or orbitals brings, so the crystal may be unstable against one.", "The values with spin–orbit coupling rest on a further run, with no atom moved and the spins started along c. All the others leave it out.", "The hull is built from a list of measured and predicted phases of these elements, in the same method. Most of those were relaxed by a learned potential and then loosely by DFT, which in a few left the potential's cell as it was.", "In our tests the cohesive energies of 22 transition metals missed by 0.4 eV per atom on average, and a compound carries its elements' errors in proportion.", "The states at the Fermi level are averaged over about 0.1 eV.", "Our list of phases has no other structure of this formula, so none was compared.", "r²SCAN puts Eu's filled 4f levels too high, which narrows the gap of a compound of divalent Eu or closes it, and its volume can be 5% too small.", "r²SCAN can give a metal moments that are too large, or that the real one lacks, and can choose the wrong order."], "caution": "Some of these results are doubtful; see the notes after them.", "values": {"formation_energy_eV_per_atom": -0.854, "energy_above_hull_meV_per_atom": 51, "cohesive_energy_eV_per_atom": 4.91, "band_gap_eV": 0.0, "states_at_fermi_level_per_eV_per_atom": 0.53, "unenhanced_sommerfeld_coefficient_mJ_per_K2_per_mol_of_atoms": 1.26, "density_g_per_cm3": 8.76, "volume_Å3_per_atom": 17.41, "magnetic_order": "antiferromagnetic", "kind_of_order_is_decided_in_this_method": true, "net_moment_μB_per_formula_unit": 0.0, "formation_energy_with_spin_orbit_eV_per_atom": -0.85, "band_gap_with_spin_orbit_eV": 0.0, "states_at_fermi_level_with_spin_orbit_per_eV_per_atom": 0.58, "dimensions_of_bonding": 3, "is_polar": false, "nearest_neighbours_Å": {"Mn–P": 2.35, "Os–P": 2.35, "Eu–P": 3.15}, "neighbours": {"Eu": "8 P at 3.15 Å, 4 Mn at 3.52 Å, 4 Os at 3.52 Å and 4 Eu at 3.84 Å [EuP₈ cube]", "Mn": "4 P at 2.35 Å, 4 Os at 2.72 Å and 4 Eu at 3.52 Å [MnP₄ tetrahedron]", "Os": "4 P at 2.35 Å, 4 Mn at 2.72 Å and 4 Eu at 3.52 Å [OsP₄ tetrahedron]", "P": "2 Mn at 2.35 Å, 2 Os at 2.35 Å and 4 Eu at 3.15 Å"}, "shortest_distances_of_other_pairs_Å": {"Mn–Mn": 3.84, "Os–Os": 3.84}, "lowest_mixture_of_other_formulas": [{"formula": "EuMn2P2", "space_group": "P-3m1", "share_of_atoms": 0.5, "formation_energy_eV_per_atom": -1.021, "structure_is_from": "the Materials Project"}, {"formula": "EuOs2P2", "space_group": "I4/mmm", "share_of_atoms": 0.5, "formation_energy_eV_per_atom": -0.789, "structure_is_from": "the Materials Project"}], "energy_above_that_mixture_meV_per_atom": 51}, "structure": {"cell": {"a": 3.84, "c": 11.81}, "sites": [["Eu", "2a", 0, 0, 0], ["Mn", "2c", 0, 0.5, 0.25], ["Os", "2d", 0, 0.5, 0.75], ["P", "4e", 0, 0, 0.3642]], "relaxed_in": "r²SCAN", "before_relaxation": {"source": "a calculated one from the Open Quantum Materials Database", "space_group": "I-4m2", "cell": {"a": 4.008, "c": 10.061}, "sites": [["Eu", "2a", 0, 0, 0], ["Mn", "2c", 0, 0.5, 0.25], ["Os", "2d", 0, 0.5, 0.75], ["P", "4e", 0, 0, 0.3625]]}}, "notes_on_the_results": {"notes": ["The crystal's relaxation moved far from the starting structure.", "Through its 8 P, Eu shares faces with 4 Eu, edges with 4 Eu, 4 Mn and 4 Os, and corners with 8 Mn and 8 Os. Through its 4 P, Mn shares edges with 4 Eu and 4 Os, and corners with 8 Eu and 4 Mn (Mn–P–Mn 110°). Through its 4 P, Os shares edges with 4 Eu and 4 Mn, and corners with 8 Eu and 4 Os (Os–P–Os 110°).", "The formation energy is relative to distorted bcc Eu (antiferromagnetic in r²SCAN), antiferromagnetic δ-Mn (lower in r²SCAN than its usual form), hcp Os and black P (measured enthalpies usually start from red P or else from white P, which lies higher)."]}, "run_times": {"relaxation_and_ground_state": ["The learned potential PET-OMat, first guess at the structure, which DFT may not use (5 atoms): 9 s on 4 vCPUs (AMD EPYC).", "r²SCAN single point, 12 runs (spin-polarised): from 5 s (5 atoms, 128 k-points) to 26 s (10 atoms, 288 k-points, light settings) on 4 vCPUs (AMD EPYC), summing to 2.5 min.", "r²SCAN single point, 10 runs (spin-polarised): from 8 s (10 atoms, 288 k-points, light settings) to 34 s (20 atoms, 128 k-points, light settings) on 16 vCPUs, summing to 3.6 min.", "r²SCAN relaxation, 3 runs (5 atoms, spin-polarised): from 12 s (400 k-points, 3 steps) to 29 s (512 k-points, 8 steps) on 4 vCPUs (AMD EPYC), summing to 57 s.", "r²SCAN relaxation, 2 runs (spin-polarised): 12 s (10 atoms, 200 k-points, 5 steps) and 65 s (20 atoms, 120 k-points, 6 steps) on 16 vCPUs.", "r²SCAN single point with band energies (10 atoms, 600 k-points, bands at 219 k-points, spin-polarised): 40 s on 16 vCPUs (Intel Xeon).", "r²SCAN single point with density of states (10 atoms, 120 k-points, 960-point k-mesh for the density of states, spin-polarised): 27 s on 16 vCPUs (Intel Xeon).", "r²SCAN+SOC single point with density of states (10 atoms, 120 k-points, 960-point k-mesh for the density of states): 27 s on 16 vCPUs (AMD EPYC).", "Together these used 2.0 vCPU-hours."]}}